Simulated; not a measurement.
{"material": "amorphous SiO₂/largely crystalline HfO₂ with an oxide layer of 50% Ag and 50% Sr, at 10.9×10¹⁴ cations/cm²", "family": "thinner and thicker dipole layers between amorphous silica and largely crystalline hafnia", "design": {"dopant": "Ag", "codopant": "Sr", "share": 50, "cations": 12}, "added_cations_1e14_per_cm2": {"Ag": 5.44, "Sr": 5.44}, "method": "Learned potentials made this structure. NEP89 quenched the two films, and PET-MAD relaxed them, and then, with every mass set to 25 u, melted the middle of the stack at 5000 K, held it at 3200 K for 4.5 ps, cooled it to 1400 K in 9 ps and then to 100 K, and relaxed it. r²SCAN at 500 eV (PAW, Γ point, dipole correction) then relaxed it for up to 12 steps, towards 0.12 eV/Å. Atoms tagged 0 stayed where the potentials put them, and those tagged 2 moved as one body. The undoped stacks' and crystalline oxides' values were calculated beforehand in the DFT code, with the same PAW files. A threshold shift is the vacuum step of a blank, which is the same stack with a layer of HfO₂, less this stack's. The blank's layer has as many cations as this one. What HSE06 adds to the blank is taken from a blank with eight. No cell was tested for whether bonds still join the silica to the hafnia.", "check_against_measurements": "At this dose the method failed its check. With La, Al and Y, mean shifts from the blank were 0.37 V off, where predicting no shift gives 0.29, though the three came out in the measured order. From the stack with no layer, which wasn't the check's zero, they were 0.20 V off. The measured values were interpolated or scaled from other doses, and the other elements and quantities are unchecked at this one. No measured shift was compared for Ag. Measured with Sr alone, in other stacks: the most negative of five caps of unknown dose (Kirsch et al., Applied Physics Letters, 2008), whose shifts were 0.25 to 0.6 V in size (Sivasubramani et al., VLSI Symposium 2007).", "limits": "There is no silicon channel, gate metal or fixed charge, and the layer was put at the interface by hand. The potentials have no explicit long-range electrostatics. PET-MAD's energies favour large dipoles more than r²SCAN's do, so it probably exaggerates differences between layers. The slab's free faces can set its gap. The melt's height is fixed by an assumed volume for each oxide, which the added thickness mostly repeats.", "note": "This is one small glass. Its step scatters from glass to glass by 0.6 to 1.2 V, depending on the layer, so only the mean of many is a prediction. A state's shares are as the DFT code divides it among the atoms, and another division would give other shares.", "zero_of_the_shifts": "The blank only adds HfO₂ to HfO₂, which should shift nothing, yet its vacuum step lies 0.41 ± 0.05 V from that of the stack with no layer, for an unknown cause. So the zero of these shifts is unsure by about that much, and those from the blank were mostly more negative than the measured ones.", "threshold_shift_of_all_cells_V": {"mean": -1.502, "standard_error": 0.084, "cells": 121, "mean_from_the_stack_with_no_layer": -1.075}, "r2SCAN": {"vacuum_step_hafnia_less_silica_eV": -0.472, "slab_gap_eV": 2.31, "highest_filled_state_shares": {"O": 0.45, "Si": 0.02, "Hf": 0.0, "Ag": 0.53, "Sr": 0.01}, "lowest_empty_state_shares": {"O": 0.46, "Si": 0.08, "Hf": 0.01, "Ag": 0.44, "Sr": 0.02}, "threshold_shift_V": -1.459, "largest_force_left_eV_per_angstrom": 0.098, "dopants": {"Ag": {"effective_coordination_number": 2.61, "oxygen_bond_angstrom": 2.247, "share_of_its_oxygens_on_Si": 1.0, "share_of_its_oxygens_on_Hf": 0.12}, "Sr": {"effective_coordination_number": 5.15, "oxygen_bond_angstrom": 2.506, "share_of_its_oxygens_on_Si": 0.44, "share_of_its_oxygens_on_Hf": 0.68}}, "Si_O_Si_bridges": 40, "oxygens_on_one_Si": 16, "O_O_bonds": 0}, "structure_from_the_learned_potentials": {"cell_angstrom": [10.5, 10.5, 30.0], "elements": "O O O Si O Si O Si O O O Si Si O Si O Si O O Si O O O Si Si O O O Si Si O Si O Si O Si O Si O Si O O Si O Si O O O O Si O O O O O O O O O O Si O Si O Si O O O O O Si O O O O O Hf O Hf Hf Hf Hf O O O O Hf O O Hf O O Hf O O Hf O O Hf O O O Hf O O O O Hf O Hf Hf O O O Hf O Hf O Hf O Hf O O Hf O O O O O O O O O O Hf Hf O Hf O Hf O O Hf O O O Ag O O Ag O O Sr Sr Sr Sr O O O Sr Ag Sr Ag Ag Ag", "tags": "000101100101110000010110110111000110101010011011010010101100001101010001111121112211212122222212221121112121221222111212111222212112112122122112111111111111111111111", "positions_angstrom": [[5.747, 2.725, 7.832], [1.735, 3.892, 5.863], [0.318, 4.396, 8.01], [6.197, 3.088, 9.358], [6.294, 5.914, 7.692], [3.952, 4.105, 13.734], [2.2, 4.106, 9.868], [0.259, 4.372, 6.383], [9.318, 0.576, 5.602], [1.166, 8.459, 14.197], [5.131, 6.697, 5.596], [9.754, 9.668, 10.958], [0.799, 4.91, 9.507], [3.122, 2.153, 11.454], [8.843, 1.992, 6.262], [10.344, 5.91, 5.979], [7.461, 5.685, 8.794], [9.013, 8.357, 6.242], [1.593, 8.544, 7.966], [6.933, 8.083, 10.763], [6.5, 4.325, 5.641], [5.715, 8.915, 9.954], [10.022, 9.832, 12.546], [5.953, 2.95, 6.243], [1.567, 8.01, 9.49], [6.535, 6.594, 15.748], [3.918, 0.04, 8.829], [10.139, 4.771, 10.561], [2.153, 2.021, 12.844], [4.256, 8.94, 9.187], [9.634, 3.344, 5.772], [9.035, 6.769, 6.444], [1.346, 0.962, 8.634], [3.385, 3.689, 10.846], [3.264, 2.59, 13.96], [6.416, 5.857, 6.063], [0.421, 8.728, 10.365], [2.049, 9.017, 6.483], [6.603, 1.803, 10.188], [10.226, 0.905, 8.665], [7.138, 6.617, 10.079], [4.352, 7.884, 7.935], [3.193, 3.701, 6.592], [1.351, 6.446, 9.404], [9.954, 6.045, 16.163], [0.735, 9.336, 5.626], [6.602, 7.889, 12.309], [3.561, 5.16, 14.855], [9.304, 1.963, 7.831], [7.123, 0.753, 14.874], [8.743, 6.346, 8.016], [9.842, 10.011, 7.938], [5.55, 0.498, 14.577], [4.4, 3.028, 5.678], [8.281, 9.026, 10.606], [3.531, 5.275, 7.072], [4.875, 3.744, 10.146], [3.426, 4.614, 12.214], [7.236, 1.981, 5.927], [2.794, 10.474, 6.591], [9.833, 9.723, 6.338], [7.792, 6.409, 5.488], [0.66, 9.937, 13.751], [5.557, 3.877, 13.541], [3.943, 6.858, 6.699], [9.783, 0.645, 10.215], [7.516, 4.09, 9.111], [1.036, 6.37, 16.28], [2.828, 7.73, 5.885], [3.059, 2.506, 7.714], [2.815, 0.906, 7.943], [7.673, 1.282, 13.417], [2.672, 8.913, 16.69], [7.227, 0.014, 18.722], [2.246, 2.83, 20.807], [5.522, 9.033, 17.015], [0.457, 5.713, 24.081], [4.414, 5.341, 19.039], [8.988, 4.075, 19.082], [0.395, 1.675, 20.403], [2.208, 8.378, 22.977], [7.456, 5.714, 24.081], [1.868, 0.442, 13.196], [1.983, 0.385, 20.238], [7.458, 6.966, 22.498], [7.16, 5.141, 19.59], [9.206, 8.377, 22.98], [3.881, 7.963, 18.876], [7.455, 4.242, 22.694], [5.704, 3.126, 22.983], [0.456, 9.492, 22.694], [9.205, 4.566, 24.509], [7.458, 0.462, 24.087], [7.454, 1.715, 22.506], [7.809, 9.868, 15.496], [0.456, 0.461, 24.088], [5.711, 9.814, 24.509], [2.206, 4.564, 24.511], [0.752, 8.685, 16.362], [2.237, 8.256, 20.839], [7.459, 9.495, 22.69], [5.602, 2.897, 20.871], [7.68, 6.964, 20.311], [0.729, 10.199, 17.781], [5.701, 1.758, 24.46], [7.412, 1.941, 15.956], [2.205, 7.006, 24.449], [0.497, 7.075, 20.346], [5.706, 7.009, 24.451], [3.955, 5.714, 24.079], [5.658, 9.312, 19.078], [3.953, 4.24, 22.691], [9.204, 9.813, 24.512], [9.208, 1.756, 24.46], [3.755, 6.735, 20.388], [9.172, 3.016, 20.877], [5.682, 3.798, 19.186], [2.204, 1.754, 24.462], [7.277, 8.189, 16.542], [5.704, 4.568, 24.505], [2.229, 9.346, 18.875], [5.616, 0.291, 20.65], [9.339, 7.588, 16.408], [2.204, 3.123, 22.986], [0.456, 6.965, 22.496], [3.957, 6.966, 22.496], [2.209, 9.812, 24.507], [9.322, 0.499, 20.242], [9.209, 7.007, 24.453], [4.132, 2.603, 18.633], [2.027, 5.727, 20.297], [0.456, 1.714, 22.504], [9.289, 4.927, 17.176], [0.87, 7.806, 18.561], [9.204, 3.126, 22.985], [3.828, 1.413, 20.314], [3.953, 1.715, 22.504], [5.709, 8.378, 22.977], [9.538, 5.754, 19.979], [3.958, 0.461, 24.087], [3.961, 9.494, 22.693], [9.234, 8.129, 20.881], [7.474, 1.229, 20.322], [0.456, 4.241, 22.694], [5.77, 7.874, 20.756], [0.874, 2.928, 12.733], [7.281, 0.186, 8.877], [0.09, 2.801, 18.702], [3.969, 0.013, 18.738], [9.468, 2.16, 12.967], [7.447, 2.699, 18.79], [3.037, 8.406, 10.122], [5.558, 1.459, 12.351], [9.132, 0.846, 17.304], [7.452, 4.192, 15.14], [2.19, 4.128, 18.582], [7.263, 7.831, 18.58], [0.124, 10.408, 15.208], [9.461, 5.586, 14.655], [4.012, 0.445, 16.288], [8.342, 7.267, 13.595], [4.102, 6.952, 16.536], [10.083, 5.114, 12.617], [1.866, 6.363, 13.864], [5.961, 5.899, 12.777]]}, "structure_after_r2SCAN": {"cell_angstrom": [10.5, 10.5, 30.0], "elements": "O O O Si O Si O Si O O O Si Si O Si O Si O O Si O O O Si Si O O O Si Si O Si O Si O Si O Si O Si O O Si O Si O O O O Si O O O O O O O O O O Si O Si O Si O O O O O Si O O O O O Hf O Hf Hf Hf Hf O O O O Hf O O Hf O O Hf O O Hf O O Hf O O O Hf O O O O Hf O Hf Hf O O O Hf O Hf O Hf O Hf O O Hf O O O O O O O O O O Hf Hf O Hf O Hf O O Hf O O O Ag O O Ag O O Sr Sr Sr Sr O O O Sr Ag Sr Ag Ag Ag", "tags": "000101100101110000010110110111000110101010011011010010101100001101010001111121112211212122222212221121112121221222111212111222212112112122122112111111111111111111111", "positions_angstrom": [[5.747, 2.725, 7.832], [1.735, 3.892, 5.863], [0.318, 4.396, 8.01], [6.222, 3.071, 9.345], [6.294, 5.914, 7.692], [3.976, 4.019, 13.694], [2.228, 4.107, 9.829], [0.259, 4.372, 6.383], [9.318, 0.576, 5.602], [1.195, 8.384, 14.038], [5.131, 6.697, 5.596], [9.718, 9.636, 10.899], [0.829, 4.902, 9.483], [3.089, 2.118, 11.358], [8.843, 1.992, 6.262], [10.344, 5.91, 5.979], [7.461, 5.685, 8.794], [9.013, 8.357, 6.242], [1.593, 8.544, 7.966], [6.904, 8.079, 10.751], [6.5, 4.325, 5.641], [5.692, 8.908, 9.946], [10.015, 9.742, 12.469], [5.953, 2.95, 6.243], [1.561, 7.996, 9.481], [6.534, 6.545, 15.532], [3.918, 0.04, 8.829], [10.141, 4.747, 10.494], [2.164, 1.952, 12.769], [4.239, 8.939, 9.187], [9.634, 3.344, 5.772], [9.035, 6.769, 6.444], [1.346, 0.962, 8.634], [3.394, 3.659, 10.814], [3.317, 2.476, 13.871], [6.416, 5.857, 6.063], [0.367, 8.684, 10.293], [2.049, 9.017, 6.483], [6.662, 1.758, 10.098], [10.226, 0.905, 8.665], [7.117, 6.617, 10.067], [4.352, 7.884, 7.935], [3.193, 3.701, 6.592], [1.388, 6.43, 9.377], [9.997, 6.035, 15.949], [0.735, 9.336, 5.626], [6.582, 7.91, 12.295], [3.534, 5.02, 14.843], [9.304, 1.963, 7.831], [7.227, 0.62, 14.541], [8.743, 6.346, 8.016], [9.842, 10.011, 7.938], [5.63, 0.424, 14.33], [4.4, 3.028, 5.678], [8.248, 9.011, 10.533], [3.531, 5.275, 7.072], [4.897, 3.694, 10.141], [3.426, 4.55, 12.192], [7.236, 1.981, 5.927], [2.794, 10.474, 6.591], [9.833, 9.723, 6.338], [7.792, 6.409, 5.488], [0.701, 9.862, 13.608], [5.579, 3.836, 13.492], [3.943, 6.858, 6.699], [9.774, 0.629, 10.2], [7.516, 4.09, 9.111], [1.077, 6.294, 16.143], [2.828, 7.73, 5.885], [3.059, 2.506, 7.714], [2.815, 0.906, 7.943], [7.744, 1.002, 13.033], [2.698, 8.924, 16.44], [7.245, 0.104, 18.399], [2.277, 2.929, 20.466], [5.564, 9.052, 16.728], [0.479, 5.794, 23.753], [4.454, 5.435, 18.687], [9.0, 4.13, 18.813], [0.44, 1.74, 20.078], [2.23, 8.458, 22.648], [7.478, 5.795, 23.753], [1.905, 0.354, 13.023], [2.042, 0.471, 19.984], [7.479, 7.047, 22.169], [7.173, 5.198, 19.317], [9.228, 8.458, 22.651], [3.915, 8.046, 18.598], [7.476, 4.323, 22.365], [5.725, 3.207, 22.655], [0.477, 9.573, 22.365], [9.226, 4.647, 24.18], [7.479, 0.542, 23.759], [7.476, 1.796, 22.177], [7.889, 9.75, 15.184], [0.478, 0.541, 23.759], [5.732, 9.895, 24.18], [2.228, 4.645, 24.182], [0.775, 8.703, 16.207], [2.248, 8.324, 20.522], [7.481, 9.576, 22.362], [5.612, 3.003, 20.52], [7.706, 7.018, 20.025], [0.809, 10.306, 17.549], [5.723, 1.839, 24.131], [7.596, 1.864, 15.527], [2.226, 7.087, 24.12], [0.505, 7.148, 20.034], [5.728, 7.09, 24.123], [3.977, 5.794, 23.751], [5.699, 9.392, 18.793], [3.974, 4.321, 22.363], [9.226, 9.893, 24.183], [9.229, 1.837, 24.131], [3.775, 6.79, 20.069], [9.186, 3.077, 20.561], [5.706, 3.876, 18.819], [2.225, 1.835, 24.134], [7.29, 8.159, 16.291], [5.725, 4.649, 24.177], [2.287, 9.44, 18.633], [5.651, 0.383, 20.342], [9.375, 7.566, 16.157], [2.226, 3.204, 22.658], [0.478, 7.046, 22.168], [3.978, 7.047, 22.168], [2.23, 9.892, 24.178], [9.346, 0.594, 19.897], [9.23, 7.088, 24.125], [4.161, 2.683, 18.278], [2.044, 5.816, 19.908], [0.478, 1.794, 22.176], [9.268, 4.93, 16.911], [0.861, 7.921, 18.263], [9.226, 3.206, 22.657], [3.866, 1.526, 19.997], [3.975, 1.796, 22.176], [5.731, 8.458, 22.649], [9.553, 5.839, 19.649], [3.98, 0.542, 23.758], [3.982, 9.574, 22.364], [9.254, 8.206, 20.561], [7.497, 1.322, 19.991], [0.478, 4.321, 22.366], [5.798, 7.96, 20.453], [0.893, 2.876, 12.778], [7.278, 0.125, 8.81], [0.118, 2.877, 18.396], [4.005, 0.098, 18.44], [9.472, 2.09, 12.862], [7.461, 2.777, 18.419], [3.017, 8.413, 10.121], [5.56, 1.46, 12.209], [9.202, 0.905, 17.037], [7.516, 4.188, 15.055], [2.199, 4.213, 18.168], [7.309, 7.911, 18.311], [0.168, 10.396, 15.029], [9.51, 5.561, 14.454], [4.046, 0.432, 15.991], [8.455, 7.354, 13.441], [4.123, 6.963, 16.343], [10.041, 5.1, 12.486], [1.853, 6.253, 13.765], [5.981, 5.928, 12.88]]}, "run_times": ["melt and quench of 2 cells with the learned potential PET-MAD, 64 runs (165 atoms): 2,866 to 7,043 s each on 4 vCPUs (AMD EPYC, Intel Xeon).", "r²SCAN relaxation, 124 runs (165 atoms): 115 to 1,288 s each on 16 vCPUs (AMD EPYC, Intel Xeon).", "HSE06 single point, 4 runs (165 atoms): 513 to 999 s each on 16 vCPUs (AMD EPYC, Intel Xeon)."]}